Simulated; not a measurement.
{"formula": "TiPd2Cu", "space_group": "I4/mmm", "property": "relaxed structure and formation energy", "method": {"name": "r²SCAN", "program": "dft", "known_error": "On alloys and other crystals with few anions or none in our tests, it missed measured formation enthalpies by 0.05 eV per atom and volumes by 1.5% on average. Its competing phases and elements may have used one too. Put on one zero, their energies agreed within 0.13 meV per atom in nine of ten, but about one magnetic run in fifty ended in another state."}, "notes": ["A learned potential took the relaxation's first steps, and DFT finished it. No distortion of lower symmetry was looked for, except any that an order of spins or orbitals brings, so the crystal may be unstable against one.", "The hull is built from a list of measured and predicted phases of these elements, in the same method. Most of those were relaxed by a learned potential and then loosely by DFT, which in a few left the potential's cell as it was.", "In our tests the cohesive energies of 22 transition metals missed by 0.4 eV per atom on average, and a compound carries its elements' errors in proportion.", "The states at the Fermi level are averaged over about 0.1 eV."], "caution": "Some of these results are doubtful; see the notes after them.", "values": {"formation_energy_eV_per_atom": -0.532, "energy_above_hull_meV_per_atom": 0, "cohesive_energy_eV_per_atom": 4.73, "band_gap_eV": 0.0, "states_at_fermi_level_per_eV_per_atom": 0.46, "unenhanced_sommerfeld_coefficient_mJ_per_K2_per_mol_of_atoms": 1.09, "density_g_per_cm3": 9.57, "volume_Å3_per_atom": 14.06, "magnetic_order": "none", "dimensions_of_bonding": 3, "is_polar": false, "nearest_neighbours_Å": {"Pd–Cu": 2.69, "Ti–Pd": 2.69}, "neighbours": {"Ti": "8 Pd at 2.69 Å and 4 Cu at 2.75 Å [cuboctahedron]", "Pd": "4 Ti at 2.69 Å, 4 Cu at 2.69 Å and 4 Pd at 2.75 Å [cuboctahedron]", "Cu": "8 Pd at 2.69 Å and 4 Ti at 2.75 Å [cuboctahedron]"}, "shortest_distances_of_other_pairs_Å": {"Ti–Ti": 3.89, "Cu–Cu": 3.89}, "lowest_mixture_of_other_formulas": [{"formula": "Ti2Pd3Cu", "space_group": "P4mm", "share_of_atoms": 0.5, "formation_energy_eV_per_atom": -0.566, "structure_is_by_analogy": true}, {"formula": "TiPd3", "space_group": "P6_3/mmc", "share_of_atoms": 0.333, "formation_energy_eV_per_atom": -0.658, "structure_is_from": "the Materials Project"}, {"formula": "Cu", "share_of_atoms": 0.167}], "energy_above_that_mixture_meV_per_atom": -30}, "structure": {"cell": {"a": 3.894, "c": 7.42}, "sites": [["Ti", "2a", 0, 0, 0], ["Pd", "4d", 0, 0.5, 0.25], ["Cu", "2b", 0, 0, 0.5]], "relaxed_in": "r²SCAN", "before_relaxation": {"source": "a calculated one from the Alexandria database", "space_group": "I4/mmm", "cell": {"a": 3.928, "c": 7.513}, "sites": [["Ti", "2a", 0, 0, 0], ["Pd", "4d", 0, 0.5, 0.25], ["Cu", "2b", 0, 0, 0.5]]}}, "notes_on_the_results": {"notes": ["The formation energy is relative to ω-Ti (lower in r²SCAN than its usual form), fcc Pd (ferromagnetic in r²SCAN, unlike the real metal; the moments lower it by about 10 meV per atom) and fcc Cu.", "Learned potentials relaxed some other structures of this formula and put them higher, and DFT didn't calculate them, so one may still be lower. The nearest is in space group Pmmn, and is estimated to lie about 15 meV per atom higher.", "The relaxed crystal is itself among the listed phases, one from Alexandria.", "No lower state came from starting with parallel or opposed spins."]}, "run_times": {"relaxation_and_ground_state": ["The learned potential PET-MAD, first guess at the structure, which DFT may not use (4 atoms): 12 s on 4 vCPUs (AMD EPYC).", "r²SCAN single point, 6 runs: from 3 s (4 atoms, 147 k-points, spin-polarised) to 13 s (8 atoms, 300 k-points, spin-polarised, light settings) on 4 vCPUs, summing to 42 s.", "r²SCAN single point, 2 runs (8 atoms, 300 k-points, spin-polarised, light settings): 4 to 8 s each on 16 vCPUs (AMD EPYC).", "r²SCAN relaxation, 2 runs (4 atoms): 11 s (800 k-points, 7 steps) and 16 s (3,888 k-points, 6 steps) on 4 vCPUs (Intel Xeon 6975P-C).", "r²SCAN single point with band energies (4 atoms, 800 k-points, bands at 301 k-points): 10 s on 4 vCPUs (Intel Xeon 6975P-C).", "Together these used 9.3 vCPU-minutes."]}}